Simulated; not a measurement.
{"formula": "Nd2MoO4(SeO3)2", "space_group": "P-1", "property": "Bader charges", "method": {"name": "r²SCAN, with Bader's analysis of the density", "program": "our DFT code", "known_error": "In our tests on ten compounds of lanthanides with 4f in the core, our DFT code's charge on the lanthanide was 0.03 to 0.08 e higher than VASP's, and no other element's differed by more."}, "notes": ["Sites are numbered by element in the order of the structure's list, and are given only where an element's atoms differ by 0.05 e or more.", "A Bader charge is not an oxidation state: in a salt it's usually smaller, and in an alloy it also counts how the atoms share the space.", "Our own script averages the atoms' charges, and gives any maximum of the density on a bond between two like atoms of a non-metal or metalloid to those atoms.", "The remaining notes are on the crystal's structure and ground state.", "Nd is calculated as trivalent, with its 4f electrons held in the core, so their moment and levels are left out. Its PAW file is pslibrary's, regenerated with an added f projector that was set by agreement with VASP.", "The gap in r²SCAN is usually too narrow, but the 4f levels that are left out, above all Pr's and Tb's, can really lie inside a wide gap, and make the real one narrower still."], "structure": {"cell": {"a": 5.38, "b": 6.916, "c": 12.628, "alpha": 85.59, "beta": 83.86, "gamma": 70.03}, "sites": [["Nd", "2i", 0.0858, 0.3858, 0.3523], ["Nd", "2i", 0.1678, 0.1969, 0.048], ["Mo", "2i", 0.3633, 0.7769, 0.4405], ["Se", "2i", 0.2615, 0.9254, 0.7765], ["Se", "2i", 0.3963, 0.6038, 0.132], ["O", "2i", 0.1202, 0.7361, 0.7794], ["O", "2i", 0.1442, 0.9931, 0.9039], ["O", "2i", 0.1454, 0.6272, 0.4694], ["O", "2i", 0.1756, 0.0228, 0.3931], ["O", "2i", 0.1835, 0.665, 0.2417], ["O", "2i", 0.1852, 0.5587, 0.0467], ["O", "2i", 0.3574, 0.3434, 0.6468], ["O", "2i", 0.4148, 0.2158, 0.2029], ["O", "2i", 0.4364, 0.832, 0.0812], ["O", "2i", 0.4786, 0.7858, 0.5649]], "relaxed_in": "r²SCAN", "starting_structure": "a measured one from the Crystallography Open Database"}, "values": {"mean_charges_e": {"Nd": 2.33, "Mo": 2.74, "Se": 2.1, "O": -1.16}, "charges_of_unlike_sites_e": {"Se1": 2.14, "Se2": 2.07, "O1": -1.22, "O2": -1.22, "O3": -1.16, "O4": -1.05, "O5": -1.17, "O6": -1.23, "O7": -1.06, "O8": -1.22, "O9": -1.22, "O10": -1.06}, "mean_basin_volumes_Å3": {"Nd": 16.2, "Mo": 10.5, "Se": 14.3, "O": 14.8}}, "ground_state": {"method": "r²SCAN", "program": "our DFT code", "energy_above_hull_meV_per_atom": 0, "magnetic_order_without_4f_moments": "none"}, "run_times": {"this_property": ["Our DFT code, r²SCAN single point with Bader charges (30 atoms, 112 k-points): 47 s on 16 vCPUs (AMD EPYC)."]}}